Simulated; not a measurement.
{"formula": "RbK2GdNb2O8", "space_group": "P-3m1", "property": "relaxed structure and formation energy", "method": {"name": "r²SCAN", "program": "dft", "known_error": "On oxides and halides in our tests, it missed measured formation enthalpies by 0.07 eV per atom and volumes by 1% on average. Its competing phases and elements may have used any of our builds. Put on one zero, their energies agreed within 0.13 meV per atom in nine of ten, but about one magnetic run in fifty ended in another state."}, "notes": ["The hull is built from a list of measured and predicted phases of these elements, in the same method. Most of those were relaxed by a learned potential and then loosely by DFT, which in a few left the potential's cell as it was.", "In our tests the cohesive energies of 22 transition metals missed by 0.4 eV per atom on average, and a compound carries its elements' errors in proportion.", "A label such as O1 counts that element's sites, in the structure's order.", "Our list of phases has no other structure of this formula, so none was compared.", "In a wide-gap oxide of Ti, V, Nb, Ta, Mo or W, the gap in r²SCAN is typically 0 to 15% below the measured edge of absorption, by our tests.", "r²SCAN can choose the wrong magnetic order, or give one to a crystal that really has none."], "caution": "Some of these results are doubtful; see the notes after them.", "values": {"formation_energy_eV_per_atom": -2.817, "energy_above_hull_meV_per_atom": 17, "cohesive_energy_eV_per_atom": 5.82, "band_gap_eV": 4.8, "gap_is_direct": true, "least_direct_gap_eV": 4.8, "density_g_per_cm3": 4.14, "volume_Å3_per_atom": 18.16, "magnetic_order": "ferromagnetic", "kind_of_order_is_decided_in_this_method": false, "net_moment_μB_per_formula_unit": 7.0, "dimensions_of_bonding": 3, "is_polar": false, "nearest_neighbours_Å": {"Nb–O": 1.79, "Gd–O": 2.29, "K–O": 2.52, "Rb–O": 3.08}, "neighbours": {"Rb": "12 O (6 at 3.08 and 6 at 3.56 Å)", "K": "10 O (1 at 2.52, 6 at 3.09 and 3 at 3.20 Å)", "Gd": "6 O at 2.29 Å [GdO₆ octahedron]", "Nb": "4 O (1 at 1.79 and 3 at 1.87 Å) [NbO₄ tetrahedron]", "O1": "1 Nb at 1.79 Å, 1 K at 2.52 Å and 3 Rb at 3.56 Å", "O2": "1 Nb at 1.87 Å, 1 Gd at 2.29 Å, 1 Rb at 3.08 Å and 3 K (2 at 3.09 and 1 at 3.20 Å)"}, "shortest_distances_of_other_pairs_Å": {"K–Nb": 3.41, "K–Gd": 3.8, "Rb–Gd": 3.86, "Rb–Nb": 3.98}, "lowest_mixture_of_other_formulas": [{"formula": "KNbO3", "space_group": "R3m", "share_of_atoms": 0.357, "formation_energy_eV_per_atom": -2.777, "structure_is_from": "the Materials Project"}, {"formula": "KGd2NbO6", "space_group": "C2/m", "share_of_atoms": 0.357, "formation_energy_eV_per_atom": -3.261, "structure_is_by_analogy": true}, {"formula": "Rb3NbO4", "space_group": "Pnma", "share_of_atoms": 0.191, "formation_energy_eV_per_atom": -2.359, "structure_is_from": "Alexandria"}, {"formula": "K3NbO4", "space_group": "P-1", "share_of_atoms": 0.095, "formation_energy_eV_per_atom": -2.393, "structure_is_by_analogy": true}], "energy_above_that_mixture_meV_per_atom": 17}, "structure": {"cell": {"a": 6.169, "c": 7.716}, "sites": [["Rb", "1a", 0, 0, 0], ["K", "2d", "1/3", "2/3", 0.3292], ["Gd", "1b", 0, 0, 0.5], ["Nb", "2d", "1/3", "2/3", 0.7705], ["O", "2d", "1/3", "2/3", 0.003], ["O", "6i", 0.1714, 0.8286, 0.6788]], "relaxed_in": "r²SCAN", "before_relaxation": {"source": "a calculated one from the Open Quantum Materials Database", "space_group": "P-3m1", "cell": {"a": 6.073, "c": 7.659}, "sites": [["Rb", "1a", 0, 0, 0], ["K", "2d", "1/3", "2/3", 0.3397], ["Gd", "1b", 0, 0, 0.5], ["Nb", "2d", "1/3", "2/3", 0.7793], ["O", "2d", "1/3", "2/3", 0.017], ["O", "6i", 0.1685, 0.8315, 0.6829]]}}, "notes_on_the_results": {"notes": ["DFT reaches this structure both by itself and after a learned potential has taken the relaxation's first steps. No distortion of lower symmetry was looked for, except any that an order of spins or orbitals brings, so the crystal may be unstable against one.", "Another state ties with parallel spins, which are shown by convention.", "The lowest orders that were compared lie within 1 meV per magnetic atom of each other, so in this method the crystal would order only below about 10 K, if at all, unless other pairs of spins couple more strongly.", "Through its 6 O, Gd shares corners with 6 Nb. Through its 4 O, Nb shares corners with 3 Gd. That count leaves out Rb and K.", "The formation energy is relative to bcc Rb, bcc K, ferromagnetic hcp Gd, bcc Nb and O₂ molecules.", "The magnetic order is undecided, since the lowest states are too close to rank with confidence.", "The gap depends on the order: in r²SCAN and on the same k-points, another state, with opposed spins and no net moment, has a gap that is 0.09 eV wider.", "The band gap is direct, at Γ. Both edges of the gap belong to the majority spin. The valence bands are as high at M, to within 0.01 eV."]}, "run_times": {"relaxation_and_ground_state": ["The learned potential PET-OMat, first guess at the structure, which DFT may not use (14 atoms): 19 s on 4 vCPUs (AMD EPYC).", "r²SCAN single point, 6 runs (spin-polarised): from 11 s (14 atoms, 36 k-points, light settings) to 35 s (28 atoms, 24 k-points, light settings) on 4 vCPUs (Intel Xeon), summing to 2.1 min.", "r²SCAN single point, 3 runs (28 atoms, spin-polarised): from 9 s (18 k-points, light settings) to 24 s (72 k-points) on 16 vCPUs, summing to 52 s.", "r²SCAN relaxation (14 atoms, 36 k-points, spin-polarised, 6 steps): 14 s on 16 vCPUs (Intel Xeon).", "r²SCAN relaxation (14 atoms, 36 k-points, spin-polarised, 6 steps): 24 s on 4 vCPUs (Intel Xeon).", "r²SCAN single point with band energies, 2 runs (14 atoms, 144 k-points, spin-polarised): 18 s (bands at 18 k-points) and 22 s (bands at 39 k-points) on 16 vCPUs (Intel Xeon).", "Together these used 40 vCPU-minutes."]}}